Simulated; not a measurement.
{"formula": "BaSiO3", "space_group": "P2_12_12_1", "property": "point defect", "of": {"defect": "Ba vacancy"}, "method": {"name": "r²SCAN supercell at one k-point, searched from several starting structures in PBEsol, corrected for its size, and set against HSE06's band edges, with the energies of the states that are stable or nearly so from a larger supercell of 160 atoms", "program": "VASP 6.6.1, with our DFT code for the band edges and the permittivity, and pydefect 0.10.1 for the correction", "known_error": "This sort of defect wasn't checked systematically, but donors' levels deeper than 0.1 eV were 0.4 eV from measured ones on average, and anion vacancies' 0.6 eV, and localised holes were up to 0.8 eV too deep; formation energies were 0.5 eV off for Schottky and Frenkel pairs, nearly all in halides, and a like calculation of neutral oxygen vacancies was 0.8 eV off; those tests had no larger supercell."}, "notes": ["Charges from +2 to −2 were calculated, in a supercell of 80 atoms whose images lie 10.8 Å apart. There, at one mean-value k-point, away from Γ, VASP relaxed 43 defect structures with PBEsol, and then, with r²SCAN, the best at each charge that the defect held. A relaxation stops, often at its first step in the second functional, once it is predicted to gain under 4 meV more in the first or 8 meV in the second, and that gain is counted. One that runs out of steps may have up to 50 meV left. The size correction (after Kumagai and Oba) uses a static permittivity of 10.3 to 16.2 by axis.", "The remaining notes are on the crystal's structure and ground state.", "A real form can lie above another if it is made at high pressure or temperature. DFT can also misrank two forms, as r²SCAN puts rutile above anatase, and hcp Co above bcc.", "The gap in r²SCAN is typically 20 to 30% too narrow, by our tests."], "caution": "Some of these results are doubtful; see the notes after them.", "structure": {"cell": {"a": 4.589, "b": 5.618, "c": 12.475}, "sites": [["Ba", "4a", 0.229, 0.1867, 0.1426], ["Si", "4a", 0.1759, 0.8004, 0.9266], ["O", "4a", 0.1771, 0.2794, 0.5434], ["O", "4a", 0.2408, 0.0762, 0.904], ["O", "4a", 0.2436, 0.6141, 0.8329]], "relaxed_in": "r²SCAN", "starting_structure": "a calculated one from the Materials Project"}, "values": {"host_band_gap_eV": 6.38, "stable_charges": [0, -1, -2], "further_charges_may_be_stable": true, "transition_levels": [{"charges": "0/-1", "above_valence_band_eV": null, "below_conduction_band_eV": null}, {"charges": "-1/-2", "above_valence_band_eV": 1.95, "below_conduction_band_eV": 4.43, "kind": "hole localised at the defect"}], "formation_energy_with_fermi_level_at_valence_band_top_eV": {"0": null, "-1": 5.53, "-2": 7.49}, "formation_energy_with_fermi_level_in_mid_gap_eV": 1.11, "growth_for_these_energies": {"favours_the_defect": "most", "chemical_potentials_from_elements_at_0_K_eV": {"Ba": -5.7}, "in_equilibrium_with": ["O₂ gas at 1000 K and 1 bar", "solid Ba₂Si₃O₈ from the Materials Project"]}, "opposite_growth": {"chemical_potentials_from_elements_at_0_K_eV": {"Ba": -1.99}, "in_equilibrium_with": ["elemental Si", "solid Ba₂SiO₄ from the Materials Project"], "adds_to_formation_energy_eV": 3.71}, "unpaired_electrons": {"-1": 1, "-2": 0}, "capture_of_a_carrier": {"charge_before": -1, "captures": "electron", "zero_phonon_line_eV": 4.43, "relaxation_energy_eV": 1.44, "mean_phonon_energy_meV": 71, "huang_rhys_factor": null, "classical_barrier_to_nonradiative_capture_eV": 1.55, "emission_peak_if_radiative_eV": 2.99, "emission_width_at_300_K_eV": 0.8}}, "ground_state": {"method": "r²SCAN", "program": "our DFT code", "energy_above_hull_meV_per_atom": 15, "magnetic_order": "none"}, "notes_on_the_results": {"notes": ["Aligned by the mean electrostatic potential, HSE06's valence-band top lies 0.80 eV below r²SCAN's, and its conduction-band bottom 0.27 eV above r²SCAN's, whose gap is 5.31 eV with the supercell's settings. Unless it is said below, a deep level stays put while those edges move, so its depth changes by that edge's shift.", "With r²SCAN, VASP also relaxed the states that are stable or nearly so in a larger supercell, of 160 atoms whose images lie 14.5 Å apart, and corrected them likewise. That changed their energies by −0.01 eV at 0, +0.06 eV at −1 with the hole trapped and +0.09 eV at −2. The results include those changes, while the structures, the relaxation that follows a capture and any other state's energy are the first cell's. Counting from the valence-band top, the first cell alone gave (0/−1) not settled; (−1/−2) at 1.93 eV.", "The level (0/−1) isn't given: a further hole may well be held like the one before it, but this method can't show how deeply. At the level (−1/−2) the hole is localised on a single O (one with 2 Ba and 1 Si neighbours). Its energy is taken from the orbital that it empties, in the distorted cell with that orbital filled, since r²SCAN would spread it out, and moves with the valence-band top from r²SCAN to HSE06. It isn't known whether the defect can turn positive.", "At a charge of −2, its 7 nearest O (at first 2.63 to 3.04 Å away) move by up to 0.5 Å outwards and 0.2 Å inwards. At a charge of −1 the defect has the localised hole. 85% of its orbital is on one O, with 6% on another O nearby. The first O's bond to Si, of 1.58 Å, lengthens by 0.08 Å, and its 2 bonds to Ba, of 2.64 to 2.76 Å, lengthen by between 0.27 and 0.42 Å. The O moves 0.39 Å relative to those neighbours.", "At a charge of 0 it or the atoms near it can rearrange, but the best such structure that was found misses being stable by 0.24 eV where it comes nearest: one O atom nearby moves 1.6 Å towards the site, and then has 1 Si at 1.58 Å, while one other O atom moves 1.5 Å, and two O have formed a bond of 1.50 Å.", "At a charge of −1 the defect can capture an electron from the conduction-band bottom, which frees 4.43 eV. The atoms then move, by 8.2 amu^½ Å in mass-weighted distance, and give 1.44 eV to phonons, so the emission peaks at 2.99 eV. Of that relaxation, 0.39 eV is the correction for the cell's size, mostly for the ions' polarisation beyond it. The motion and its forces are only those within the cell. By the forces that set off that motion, the phonons' mean energy is 71 meV, and so the Huang–Rhys factor is 20. That makes the band 0.75 eV wide at half its height in the cold, and 0.80 eV at 300 K. The two states' parabolas cross 1.6 eV up, which is the classical barrier to capture without light. Any error in HSE06's gap passes into these energies. Stiff modes rule the phonons' mean energy, and far softer ones the atoms' motion, so that Huang–Rhys factor can't be trusted. In our tests in GaN, this method's emission peaks were 0.15 to 0.9 eV too low.", "At a charge of +2 and 0 at least one starting structure didn't settle, or rearranged the whole cell, and is left out. At a charge of 0 or above, the vacancy's holes can bond the anions around it in many ways. So further starting structures brought those anions together, or moved one towards the empty site. The most promising new structures, if any, were also relaxed in r²SCAN, and count where it finds them clearly lower. A still lower one isn't ruled out.", "These further numbers aren't settled. By r²SCAN's own states, at 0, −1 and −2, without the trapped one, (0/−2) lies 0.96 eV above the valence-band top, and the metastable (0/−1) lies 1.37 eV above the valence-band top. A carrier in a wide orbital is counted from its band edge there, and moves with it from r²SCAN to HSE06. The energy of so spread a hole depends on the cell. At its one k-point, the perfect crystal's highest filled level lies 0.07 eV below the valence-band top.", "By this method a hole also traps itself in the perfect crystal, by 0.98 eV, so no more than the rest of its depth binds it to the defect.", "These numbers aren't settled, and are only for information. With the Fermi level at the valence-band top, the formation energy came out at 5.33 eV or less at a charge of 0. A bound isn't a run's energy, but that of the next charge with a weakly bound carrier added.", "O₂ is taken as no richer than at 1000 K and 1 bar, and all else is at 0 K. With the Fermi level less than 2.64 eV below the conduction-band bottom its energy is below zero, so it would form until it had pushed the Fermi level back.", "Only the nearest neighbours are listed, so longer bonds may be left out. HSE06 often makes so wide a gap too narrow, by a few tenths of an eV or, in the widest, by over 2 eV, so levels may lie further from one edge or both than is given, and one just inside the true gap may be missed. The edges' error also passes into the formation energies of charged states, and of those with a shallow or localised carrier.", "The remaining notes are on the crystal's structure and ground state.", "The crystal lies 15 meV per atom above another structure of this formula, one from the Materials Project in space group C2/c."]}, "run_times": {"this_property": ["Our DFT code, r²SCAN single point (20 atoms, 32 k-points): 8 s on 4 vCPUs (AMD EPYC 9R45).", "Our DFT code, HSE06 single point with band energies (20 atoms, 18 k-points, bands at 7 k-points): 71 s on 16 vCPUs (AMD EPYC 9R45).", "Our DFT code, r²SCAN single point with band energies (20 atoms, 64 k-points, bands at 4 k-points): 16 s on 4 vCPUs (Intel Xeon 6975P-C).", "Our DFT code, r²SCAN DFPT Γ-point phonons, permittivity and Born charges with their ground state (20 atoms, 32 k-points, further k-points of its own for the field's response): 47 s on 16 vCPUs (AMD EPYC).", "pydefect, finite-size charge corrections, 40 runs: 2 to 5 s each on 4 vCPUs, summing to 1.7 min.", "Its runs, timed or not, include those on the perfect crystal, and any on an element, but not those behind its hull of competing phases."]}}